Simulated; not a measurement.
{"formula": "Y6BiAs2Te3", "space_group": "C2/m", "property": "orbital make-up of the electronic states", "method": {"name": "r²SCAN+rVV10, with Löwdin's projections of the states", "program": "our DFT code", "known_error": "In our tests on 61 crystals, our DFT code and VASP agreed within 0.05 eV on a centre and 1 point on a share nine times in ten, but another choice of orbitals often changes a share by 10 to 60% of itself, and typically moves a centre by 0.1 eV, or by 0.3 for an early metal's d and 0.7 for a metal's p."}, "notes": ["Our DFT code projects the states on free atoms' orbitals, made orthogonal by Löwdin's method, and our own script averages over energy, so counts and shares are approximate.", "A shell's centre is the mean energy of the middle 80% of its filled states, over all its element's atoms, and its marks are the means around their 10% and 90% points. Its count includes its share of the bonds, so a formally empty shell has one too.", "Energies are from the Fermi level, and states are counted down to −17 eV. A shell may have gaps between its marks, so its centre is a mean and needn't be a level. Weight in a distant band can pull a mark far out, and the centre too.", "Densities of states are of both spins, and are converged to about 5%, except beside narrow peaks and in dips. Those at the Fermi level are averaged over about 0.1 eV, so beside a steep edge they take in its tail.", "The rest of the states lies in shells that aren't named, such as most elements' outer s, or in no orbital, as between the atoms. Most metals' empty p shells aren't projected on, so their neighbours' counts and shares take in part of that weight.", "The d shell of Y is wide enough to take in part of the neighbours' states, so its weight in the filled states and at the Fermi level can be too high.", "These states are calculated without spin–orbit coupling, which would split Bi 6p and Te 5p."], "values": {"filled_shells": {"Y 4d": {"electrons_per_atom": 2.1, "centre_eV": null, "lower_mark_eV": null, "upper_mark_eV": -0.4}, "Bi 6s": {"electrons_per_atom": 1.6, "centre_eV": -11.45, "lower_mark_eV": -11.7, "upper_mark_eV": -11.0}, "Bi 6p": {"electrons_per_atom": 3.9, "centre_eV": -2.82, "lower_mark_eV": -4.6, "upper_mark_eV": -1.9}, "As 4s": {"electrons_per_atom": 1.5, "centre_eV": -11.45, "lower_mark_eV": -11.7, "upper_mark_eV": -11.2}, "As 4p": {"electrons_per_atom": 3.9, "centre_eV": -3.4, "lower_mark_eV": -4.7, "upper_mark_eV": -2.6}, "Te 5s": {"electrons_per_atom": 1.6, "centre_eV": -12.51, "lower_mark_eV": -12.9, "upper_mark_eV": -11.9}, "Te 5p": {"electrons_per_atom": 4.6, "centre_eV": -4.16, "lower_mark_eV": -5.3, "upper_mark_eV": -2.8}}, "states_at_the_fermi_level_per_eV_per_atom": 0.33, "mean_states_per_eV_per_atom_in_ranges_from_the_fermi_level": {"−1.5 to 0 eV": 0.17, "−0.3 to 0 eV": 0.37, "0 to 0.3 eV": 0.28, "0 to 1.5 eV": 0.56}, "shares_at_the_fermi_level_percent": {"Y 4d": 85, "Te 5p": 5, "Bi 6p": 2, "As 4p": 2, "the rest": 5}, "states_at_the_fermi_level_per_eV_per_atom_of_its_element": {"Y 4d": 0.56, "Bi 6s": 0.005, "Bi 6p": 0.097, "As 4s": 0.003, "As 4p": 0.042, "Te 5s": 0.003, "Te 5p": 0.067}}, "structure": {"cell": {"a": 18.765, "b": 4.249, "c": 8.638, "beta": 103.93}, "sites": [["Y", "4i", 0.1703, 0, 0.1149], ["Y", "4i", 0.1754, 0, 0.5677], ["Y", "4i", 0.4872, 0, 0.7435], ["Bi", "2a", 0, 0, 0], ["As", "4i", 0.3316, 0, 0.6628], ["Te", "2c", 0, 0, 0.5], ["Te", "4i", 0.3379, 0, 0.1658]], "relaxed_in": "r²SCAN+rVV10", "starting_structure": "a calculated one from the Alexandria database"}, "ground_state": {"method": "r²SCAN+rVV10", "program": "our DFT code", "energy_above_hull_meV_per_atom": 20, "magnetic_order": "none"}, "notes_on_the_results": {"notes": ["Part of Y 4d lies far down, among the s bands, which pull its lower mark down to −9.1 eV, and can pull its centre too, which comes out at −3.30 eV, so neither is given as a value.", "Within 1.5 eV of the Fermi level the density of states, per eV and atom and averaged over about 0.1 eV, is highest (0.90) at the upper end of that range. Within 1.5 eV of the Fermi level it is lowest (0.029) at −1.30 eV."]}, "run_times": {"this_property": ["Our DFT code, r²SCAN+rVV10 single point with density of states (12 atoms, 405 k-points, 2,048-point k-mesh for the density of states): 2.2 min on 16 vCPUs (AMD EPYC)."]}}